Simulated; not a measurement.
{"formula": "Ti3N2", "space_group": "R-3c", "property": "electric field gradients and quadrupole couplings", "method": {"name": "r²SCAN", "program": "dft", "known_error": "In our tests on 74 crystals, 83 quadrupole couplings of various elements lay typically 10% from the measured ones, and within 25% four times in five, though small ones can be far off."}, "notes": ["The gradients are for atoms at rest. Vzz is the tensor's principal value of largest size. A coupling is the size of eQVzz/h, for the isotope's tabulated quadrupole moment Q (Stone, IAEA, INDC(NDS)-0833, 2021)."], "caution": "Some of these results are doubtful; see the notes after them.", "values": {"sites": {"Ti": {"Vzz_1e21_V_per_m2": 3.82, "asymmetry": 0.79, "isotope": "49Ti", "quadrupole_coupling_size_MHz": 22.8, "highest_NQR_line_MHz": 4.55}, "N": {"Vzz_1e21_V_per_m2": -0.39, "asymmetry": 0.0, "Vzz_axis": "along c", "isotope": "14N", "quadrupole_coupling_size_MHz": 0.194, "highest_NQR_line_MHz": 0.146}}}, "structure": {"cell": {"a": 5.17, "c": 14.413}, "sites": [["Ti", "18e", 0.3233, 0, 0.25], ["N", "12c", 0, 0, 0.1595]], "relaxed_in": "r²SCAN", "starting_structure": "a calculated one from the Materials Project"}, "ground_state": {"method": "r²SCAN", "program": "dft", "energy_above_hull_meV_per_atom": 55, "magnetic_order": "none"}, "notes_on_the_results": {"notes": ["By Löwdin's projections, N's p orbital along the axis of Vzz holds 1.42 electrons, and the two across it 1.42 each on average. These counts move charge from anions to cations, so they compare only between sites with like neighbours, and to about 0.03 electron. In our tests an imbalance of under 0.2 electron followed the gradient poorly.", "At Ti, a coarser mesh of k-points may change the gradient by up to a quarter, or by 0.04 × 10²¹ V/m² where it is small.", "The remaining notes are on the crystal's structure and ground state.", "Another structure of this formula, one built by analogy with a form of Hf₃N₂, in space group R-3m, lies 45 meV per atom below the crystal."]}, "run_times": {"this_property": ["r²SCAN single point with electric field gradients, 2 runs (10 atoms): 5 s (12×12×12 k-mesh) and 9 s (3,584 k-points) on 16 vCPUs (AMD EPYC).", "r²SCAN single point (10 atoms, 800 k-points): 15 s on 4 vCPUs (AMD EPYC).", "Together these used 4.7 vCPU-minutes."]}}